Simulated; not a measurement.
{"material": "amorphous Hf₅₁Ba₂₈Ti₂₁ oxide", "nominal_atomic_percent": {"Ba": 10.29, "Hf": 18.75, "O": 63.24, "Ti": 7.72}, "how_its_cells_were_made": "The learned potential PET-MAD-S 1.6 cooled 6 melts of about 101 atoms (starting temperature 4300 to 4500 K) at 95 to 99 K/ps, with its pressure corrected to DFT's, to 45% of their starting temperature, and then to 300 K in a few ps. VASP, in r²SCAN+rVV10 without spin, then relaxed each glass's atoms and volume at 0 K. Springs kept the hot anions from pairing. So fast a quench leaves more disorder than a real glass has, and the composition may really crystallise or unmix.", "cells": 6, "density": {"method": "The volume that VASP's r²SCAN+rVV10 gave after the learned potential's quench.", "known_error": "It was 4% from the measured density (root mean square) in 45 oxide glasses and dense films.", "g_per_cm3": 6.87}, "thermal_conductivity": {"method": "Calculated by the harmonic theory of Allen and Feldman, in r²SCAN+rVV10 without spin, by our plane-wave PAW DFT code. That relaxed each cell's atoms again at its volume, to 0.003 eV/Å, and found its force constants by perturbation theory, at 500 eV and Γ. They were interpolated to 4×4×4 wavevectors, with the long-ranged forces of the Born charges. A mode's diffusivity sums its couplings to the others by the heat flux, and we gave that sum's delta function a Gaussian's standard deviation of 0.98 to 1 meV, which is four spacings of the lower half of the modes. The modes have Bose–Einstein statistics, and the structure is frozen at every temperature. Anharmonicity, the long free paths of sound waves, any electrons' heat and a film's interfaces are left out.", "known_error": "It usually reads low, and it failed its check on films. For about 55 bulk oxide glasses at room temperature, it gave a median 0.8 of the measured value, and 0.65 to 1.1 for eight in ten. About a quarter of those were measured as diffusivities, which we multiplied by our own heat capacities. For 19 oxide and nitride films the median was 0.8 too, but that range was 0.5 to 1.6, and it predicted the changes between one laboratory's films no better than assuming none. In–Zn and In–Ga–Zn oxides read 0.45 to 0.75, and no oxide of Hf or Zr could be checked. Other temperatures are nearly unchecked, and the cold values can be much lower still, as Si₃N₄'s was at 100 K.", "numerical_tests": "In tests on three to fourteen oxide cells each, other k-points, a higher cutoff or HSE06 moved the value at 300 K by under 2%. Twice the atoms moved Al₂O₃'s by 2%, and SiO₂'s by −1 ± 8%. VASP's force constants, with our own sum, agreed within 3% in two cells.", "at_300_k_w_per_m_k": 0.619, "its_standard_error_over_the_cells": 0.01, "by_cell_at_300_k_w_per_m_k": {"1": 0.627, "2": 0.652, "3": 0.61, "4": 0.629, "5": 0.577, "6": 0.617}, "thermal_diffusivity_at_300_k_mm2_per_s": 0.285, "by_temperature_w_per_m_k": {"100 K": 0.332, "150 K": 0.438, "200 K": 0.518, "250 K": 0.577, "300 K": 0.619, "400 K": 0.672, "500 K": 0.701, "600 K": 0.719}}, "minimum_thermal_conductivity": {"method": "Cahill and Pohl's formula, for comparison, with the speeds of sound from Voigt's averages of VASP's r²SCAN+rVV10 elastic constants. For those a learned potential proposed how the ions follow a strain.", "known_error": "For about 75 oxides and nitrides, the value at 300 K was a median 1.0 times the measured one, and 0.7 to 1.6 for eight in ten. Such cells' Young's moduli average about a fifth under the measured ones, so the speeds are probably a tenth low.", "longitudinal_and_transverse_speeds_km_per_s": [4.18, 2.15], "at_300_k_w_per_m_k": 0.73, "at_high_temperature_w_per_m_k": 0.78}, "thermodynamics": {"method": "Our harmonic sums over the same r²SCAN+rVV10 modes of our DFT code, at constant volume.", "known_error": "They weren't checked against measurements. They leave out anharmonicity, expansion, the glass transition and the configurational entropy.", "heat_capacity_j_per_g_k": {"100 K": 0.147, "150 K": 0.208, "200 K": 0.256, "250 K": 0.29, "300 K": 0.316, "400 K": 0.348, "500 K": 0.366, "600 K": 0.378}, "vibrational_entropy_at_300_k_j_per_k_and_mole_of_atoms": 22.7, "zero_point_energy_mev_per_atom": 63.3}, "vibrations": {"method": "Our sums over the same harmonic r²SCAN+rVV10 modes and Allen–Feldman diffusivities of our DFT code, with the cells pooled. A participation ratio is 1 where all atoms share a mode's energy equally.", "known_error": "They weren't checked against measurements. In four cells of various glasses, VASP's wavenumbers agreed within about 5 cm⁻¹ (root mean square). So small a cell describes the lowest band poorly, and overstates a localised mode's participation ratio.", "columns": ["per cent of the modes", "their mean diffusivity in mm²/s", "per cent of the conductivity at 300 K", "their mean participation ratio at Γ", "per cent of the infrared intensity at Γ, by the Born charges of every cell"], "by_wavenumber_per_cm": {"0 to 50": [3.6, 0.584, 9.4, 0.16, 0.2], "50 to 100": [11.1, 0.393, 19.4, 0.22, 1.1], "100 to 150": [10.6, 0.31, 14.5, 0.27, 2.2], "150 to 200": [8.7, 0.231, 8.5, 0.35, 3.4], "200 to 250": [7.8, 0.215, 6.9, 0.35, 5.3], "250 to 300": [7.1, 0.229, 6.3, 0.34, 7.7], "300 to 350": [7.0, 0.255, 6.7, 0.32, 11.1], "350 to 400": [6.6, 0.255, 5.8, 0.31, 10.6], "400 to 450": [6.3, 0.248, 5.0, 0.28, 9.4], "450 to 500": [6.0, 0.241, 4.3, 0.26, 11.3], "500 to 550": [5.7, 0.25, 3.9, 0.24, 10.2], "550 to 600": [4.9, 0.237, 2.9, 0.23, 9.9], "600 to 650": [4.1, 0.262, 2.4, 0.24, 6.1], "650 to 700": [2.7, 0.278, 1.5, 0.24, 4.4], "700 to 750": [3.2, 0.235, 1.3, 0.21, 2.2], "750 to 800": [2.6, 0.19, 0.8, 0.17, 2.6], "800 to 850": [1.5, 0.105, 0.2, 0.07, 1.4], "850 to 900": [0.6, 0.09, 0.1, 0.05, 0.8]}}, "dielectric_response": {"method": "Perturbation theory in r²SCAN+rVV10 by our DFT code, on a shifted 2×2×2 mesh, with the ions' part from the harmonic modes at Γ. One soft mode can dominate that part in a cell, so these are medians over every cell.", "known_error": "These weren't themselves checked against measurements. In 356 oxide cells both constants were a median 2% above those of a method in VASP, whose static constant erred by about 25% against measured oxides. That one was 1.6 to 1.8 times too high for five of nine films with much La or Zr, and only 0.4 to 0.6 of the four highest measured constants, those of Nb₂O₅, SrTa₂O₆, LaLuO₃ and a bismuth borate.", "electronic_dielectric_constant": 3.96, "static_dielectric_constant": 18.2, "mean_born_charges_e": {"Ba": 2.82, "Hf": 4.73, "O": -2.39, "Ti": 4.2}}, "run_times": ["r²SCAN+rVV10 relaxation, perturbation theory with a field and Allen–Feldman sums in our DFT code, 6 runs (100 to 103 atoms): 848 to 1,081 s each on 16 vCPUs (AMD EPYC)."]}